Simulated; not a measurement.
{"formula": "Sb2S3", "space_group": "Pnma", "property": "the elastic constants, and the bulk, shear and Young's moduli", "method": {"name": "small strains, starting from the crystal as relaxed in rev-vdW-DF2", "program": "VASP 6.6.1", "run_in": "rev-vdW-DF2", "as_run": ["VASP strained the relaxed crystal, in rev-vdW-DF2."], "by_quantity": ["bulk modulus: rev-vdW-DF2, Hill's mean"], "in_general": "The cell is strained slightly along each independent direction, its atoms are relaxed, and the elastic constants are read from the stresses, in the ground state's own method and magnetic order. The moduli are Hill's means for a dense polycrystal at 0 K. They say how a perfect crystal gives at first, and nothing of when it yields or breaks. Our DFT code, VASP or ABINIT gives the forces and stresses, and our own scripts fit the constants to them. Outside our DFT code they also relax the atoms, and they correct VASP's stress for its cutoff.", "caveats": ["The moduli of chains, molecules or separate atoms can depend strongly on how dispersion forces are treated. In our tests on seven such crystals, rVV10 multiplied r²SCAN's bulk modulus by 1.0 to 2.1, most in a noble gas and least in those with hydrogen bonds."]}, "notes": ["VASP strained the relaxed crystal, in rev-vdW-DF2.", "The moduli of chains, molecules or separate atoms can depend strongly on how dispersion forces are treated. In our tests on seven such crystals, rVV10 multiplied r²SCAN's bulk modulus by 1.0 to 2.1, most in a noble gas and least in those with hydrogen bonds."], "structure": {"cell": {"a": 11.385, "b": 3.872, "c": 11.099}, "sites": [["Sb", "4c", 0.0245, 0.25, 0.1731], ["Sb", "4c", 0.3487, 0.25, 0.9649], ["S", "4c", 0.0499, 0.25, 0.6258], ["S", "4c", 0.2089, 0.25, 0.3073], ["S", "4c", 0.3753, 0.25, 0.559]], "relaxed_in": "rev-vdW-DF2", "starting_structure": "a measured one from the Crystallography Open Database"}, "values": {"bulk_modulus_in_GPa": 30, "shear_modulus_in_GPa": 17, "Young's_modulus_in_GPa": 42}, "notes_on_the_results": {"notes": ["Elastic constants in GPa (atoms relaxed under strains of about 1%, x along a and y in the plane of a and b): C₁₁ = 35.2, C₁₂ = 17.5, C₁₃ = 14.7, C₂₂ = 91.4, C₂₃ = 26.4, C₃₃ = 52.9, C₄₄ = 30.6, C₅₅ = 15.5, C₆₆ = 7.5.", "A polycrystal, by Hill's mean: bulk modulus 30.1 GPa, shear modulus 16.6 GPa, Young's modulus 42.1 GPa, Poisson's ratio 0.27."]}, "run_times": {"this_calculation": ["The learned potential PET-OMat, finite-difference Hessian to precondition DFT's relaxation, 7 runs (20 atoms): 11 to 14 s each on 4 vCPUs, summing to 87 s.", "VASP, rev-vdW-DF2 relaxation in a fixed cell for the elastic constants, 7 runs (20 atoms, 40 k-points): from 4.2 min (2 steps) to 13 min (7 steps) on 32 vCPUs, summing to 53 min.", "Together these used 28 vCPU-hours."]}}